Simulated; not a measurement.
{"formula": "EuAl2As2O7", "space_group": "R32", "property": "magnetocrystalline anisotropy and orbital moments", "method": {"name": "r²SCAN with spin–orbit coupling, in the projected form, by second variation, and then self-consistently", "program": "dft", "known_error": "On insulators of Gd and Eu in our tests, the results that passed our checks missed the measured anisotropy by up to 0.4 meV for each such atom. r²SCAN has no unique form for spins that can tilt. On 60 random magnets with small cells, in the DFT code but with older PAW data and coarser k-meshes, the spin–orbit part in its multicollinear form, which we trust less, differed from the projected form's by a median of 21%, and had the other sign for 6."}, "notes": ["These values belong to the calculated collinear order, which may well not be the real one, and another order would have others.", "A half-filled f shell has next to no orbital moment, so its own anisotropy is small. In our tests on gadolinium and on compounds of it and of europium, the results that passed our checks missed the measured anisotropy by up to 0.4 meV for each such atom in insulators, in r²SCAN, and by up to 1.8 in metals, in PBEsol. Semilocal functionals put europium's filled f levels too high, so where they come near the Fermi level the miss can be larger. In our tests on its compounds they mostly came so near that no result passed them.", "The anisotropy is for 0 K, and includes the dipolar energy. We haven't tested the orbital moments against measurements.", "The remaining notes are on the crystal's structure and ground state.", "r²SCAN can make the volume of a compound of divalent Eu 5% too small.", "r²SCAN puts europium's filled 4f states too high, so the real gap may be much wider than r²SCAN's.", "r²SCAN can choose the wrong magnetic order, or give one to a crystal that really has none."], "caution": "Some of these results are doubtful; see the notes after them.", "structure": {"cell": {"a": 5.196, "c": 23.513}, "sites": [["Eu", "3a", 0, 0, 0], ["Al", "6c", 0, 0, 0.428], ["As", "6c", 0, 0, 0.2285], ["O", "3b", 0, 0, 0.5], ["O", "18f", 0.0124, 0.4038, 0.9337]], "relaxed_in": "r²SCAN", "starting_structure": "a calculated one from the Open Quantum Materials Database"}, "values": {"anisotropy_constant_MJ_per_m3": 0.12, "anisotropy_energy_meV_per_magnetic_atom": 0.14, "easy_axis": "c", "direction_is_clear_of_the_known_error": false, "spin_magnetisation_T": 0.45, "orbital_moments_μB": {"spins along c": {"Eu": -0.008}, "spins along a": {"Eu": -0.005}}}, "ground_state": {"method": "r²SCAN", "program": "dft", "energy_above_hull_meV_per_atom": 40, "magnetic_order": "ferromagnetic", "kind_of_order_is_decided_in_this_method": false}, "notes_on_the_results": {"notes": ["Spin–orbit coupling is added to the collinear state by second variation, and then self-consistently. In r²SCAN the spin moments within atomic spheres are Eu 6.80 μB. Without spin–orbit coupling, and on a rough k-mesh, the gap is about 0.8 eV. With the coupling, the narrowest in the self-consistent runs is 0.54 eV.", "The easy axis comes out as c. Spins at right angles to it, along a, cost 0.137 meV per magnetic atom more, so K = 0.119 MJ/m³, to within about 0.001 from the k-points and their smearing. K is less than semilocal functionals can miss by for half-filled f shells, so which direction is easier isn't settled.", "In meV per magnetic atom, the energy along a less that along c is made of +0.199 from spin–orbit coupling in second variation, +0.002 from making it self-consistent and −0.064 from the dipolar fields between the atoms (without a sample's shape). Half the change in each element's spin–orbit energy is Eu +0.255, Al +0.000, As −0.046, O −0.001. That splits what two elements cause together equally between them, and would add up to the first part if second order were exact.", "Orbital moments are means over a site's atoms, projected on orthogonalised (Löwdin) atomic orbitals, in second variation, and positive where parallel to the atom's spin.", "The anisotropy field 2|K|/M would be 0.67 T and the hardness 0.87, but no field, magnetic hardness or energy product is given as a value, since K's sign isn't settled.", "The dipolar part is summed over the spin density of the run without spin–orbit coupling. It leaves out each atom's field on itself, taking an atom to be all the points that lie nearest to it.", "In its projected form, r²SCAN sees the spin density only along the direction that is being tested, so a tilt of the spins away from that direction has no exchange field.", "The finest k-mesh has 864 points, with a smearing of 0.05 eV. The directions are compared by their free energies at that smearing. The PAW data and the cutoff, of 594 eV, are the defaults of the DFT code.", "The remaining notes are on the crystal's structure and ground state.", "The magnetic order is undecided, since the lowest states are too close to rank with confidence."]}, "run_times": {"this_property": ["r²SCAN single point (12 atoms, 108 k-points, spin-polarised): 20 s on 8 vCPUs (Intel Xeon).", "NumPy and SciPy, dipolar sum over the spin density: 10 s on 8 vCPUs (Intel Xeon).", "r²SCAN single point with force-theorem magnetic anisotropy, continued from the converged state (12 atoms, 108 k-points, 864-point k-mesh for the non-self-consistent bands, spin-polarised): 2.2 min on 8 vCPUs (Intel Xeon).", "r²SCAN+SOC single point, 2 runs (12 atoms, 864 k-points, non-collinear): 4.1 to 11 min each on 8 vCPUs (Intel Xeon).", "Together these used 2.4 vCPU-hours."]}}